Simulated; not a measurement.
{"formula": "Na2YAcS4", "space_group": "P2/m", "property": "effective masses", "method": {"name": "r²SCAN+rVV10 without spin–orbit coupling or phonons, as the bare bands' conductivity masses, averaged over each edge's carriers at 300 K", "program": "The DFT code and BoltzTraP2 26.3.1", "known_error": "In our tests against HSE06 with spin–orbit coupling, r²SCAN's mean masses were 8% off for the electrons of 12 semiconductors and 13% off for the holes of nine, which were mostly too light."}, "notes": ["A carrier's mass is the harmonic mean over directions.", "The distance to the next band is the least at one k-point, among the states within 0.1 eV of the edge.", "Spin–orbit coupling on its heavy atoms can change the masses markedly.", "Coordinates of k are in the reciprocal axes of the conventional cell.", "The remaining notes are on the crystal's structure and ground state.", "The gap in r²SCAN+rVV10 is typically 20 to 30% too narrow, by our tests.", "With spin–orbit coupling a gap in r²SCAN+rVV10 is usually too narrow, so it needn't be nearer the real one than the gap without."], "values": {"electron_mass_mₑ": 0.61, "electron_masses_by_direction_mₑ": {"at 8° from c": 0.48, "along b": 0.6, "at 8° from the normal to the bc plane": 0.86}, "electron_density_of_states_mass_mₑ": 0.71, "effective_density_of_conduction_states_at_300_K_per_cm3": 1.5e+19, "conduction_bottom_at": "zone-boundary point k = (0.5, 0.5, −0.5)", "distance_to_the_next_conduction_band_eV": 0.16, "hole_mass_mₑ": 1.7, "hole_masses_by_direction_mₑ": {"at 2° from the normal to the bc plane": 1.2, "at 2° from c": 2.1, "along b": 2.5}, "hole_density_of_states_mass_mₑ": 5.2, "effective_density_of_valence_states_at_300_K_per_cm3": 3e+20, "valence_top_at": "near k = (0, 0.15, 0)", "distance_to_the_next_valence_band_eV": 0.0}, "structure": {"cell": {"a": 7.015, "b": 4.149, "c": 7.222, "beta": 110.05}, "sites": [["Na", "1a", 0, 0, 0], ["Na", "1f", 0, 0.5, 0.5], ["Y", "1e", 0.5, 0.5, 0], ["Ac", "1g", 0.5, 0, 0.5], ["S", "2m", 0.2668, 0, 0.7714], ["S", "2n", 0.2588, 0.5, 0.2331]], "relaxed_in": "r²SCAN+rVV10", "starting_structure": "a calculated one from the Alexandria database"}, "ground_state": {"method": "r²SCAN+rVV10", "program": "dft", "energy_above_hull_meV_per_atom": 32, "magnetic_order": "none"}, "run_times": {"this_property": ["r²SCAN+rVV10 single point with band energies, 2 runs (8 atoms, 48 k-points): 27 s (bands at 1 k-point) and 33 s (bands at 78 k-points) on 4 vCPUs (Intel Xeon).", "r²SCAN+rVV10 single point with band energies, 4 runs (8 atoms, 48 k-points): from 13 s (bands at 260 k-points) to 20 s (bands at 320 k-points) on 16 vCPUs (Intel Xeon), summing to 65 s.", "BoltzTraP2, band interpolation and Boltzmann transport (8 atoms, 6 bands, 593 irreducible k-points): 5 s on 4 vCPUs (AMD EPYC).", "Together these used 22 vCPU-minutes."]}}